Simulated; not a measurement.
{"formula": "Pd2PtCu", "space_group": "Cmcm", "property": "electric field gradients and quadrupole couplings", "method": {"name": "r²SCAN", "program": "our DFT code", "known_error": "These runs use our DFT code's usual PAW data, as the ground state did."}, "notes": ["The gradients are for atoms at rest. Vzz is the tensor's principal value of largest size. A coupling is the size of eQVzz/h, for the isotope's tabulated quadrupole moment Q (Stone, IAEA, INDC(NDS)-0833, 2021).", "Spin–orbit coupling is left out, which can move the gradients at and beside Pt. In our tests it moved some heavy elements' by next to nothing, and Bi's in Bi₂Se₃ by over half.", "We haven't compared a gradient at Pt with measurement, so the known error doesn't cover it.", "The gradients are those of the magnetic state, whose order, uneven filling of the orbitals or slight distortion can give a site a gradient or an asymmetry that the structure's symmetry forbids. Where it makes a site's atoms differ, the largest is given. An NQR line leaves out the hyperfine field of that order, which would split it."], "caution": "Some of these results are doubtful; see the notes after them.", "structure": {"cell": {"a": 7.595, "b": 7.775, "c": 3.868}, "sites": [["Pd", "8g", 0.241, 0.1237, 0.25], ["Pt", "4c", 0, 0.3755, 0.25], ["Cu", "4c", 0, 0.8702, 0.25]], "relaxed_in": "r²SCAN", "starting_structure": "a calculated one from the Alexandria database"}, "values": {"sites": {"Pd": {"Vzz_1e21_V_per_m2": -1.01, "asymmetry": 0.49, "isotope": "105Pd", "quadrupole_coupling_size_MHz": 16.2, "highest_NQR_line_MHz": 4.65}, "Pt": {"Vzz_1e21_V_per_m2": 3.54, "asymmetry": 0.18, "Vzz_axis": "along c"}, "Cu": {"Vzz_1e21_V_per_m2": -0.36, "asymmetry": 0.43, "isotope": "63Cu", "quadrupole_coupling_size_MHz": 1.93, "highest_NQR_line_MHz": 0.993}}}, "ground_state": {"method": "r²SCAN", "program": "our DFT code", "energy_above_hull_meV_per_atom": 42, "magnetic_order": "ferromagnetic", "kind_of_order_is_decided_in_this_method": false}, "notes_on_the_results": {"notes": ["At Pt, a coarser mesh of k-points changes the gradient by 5%.", "By Löwdin's projections in our DFT code, Pt's d orbitals hold 9.02 electrons, and dxy + dx²−y² − (dxz + dyz)/2 − dz² is 0.00, with z along the axis of Vzz. These counts move charge from anions to cations, so they compare only between sites with like neighbours, and to about 0.03 electron. A positive imbalance makes Vzz more positive, but uneven p orbitals, which aren't counted, often outweigh it.", "The gradient at Pd and Pt is what is left of large parts that cancel. In our repeats of gradients over 0.3 × 10²¹ V/m² that passed our other checks, our DFT code's and VASP's sizes differed by over a quarter at 3 of 36 sites of Pd.", "At Pd and Cu, a coarser mesh of k-points may change the gradient by up to a quarter, or by 0.04 × 10²¹ V/m² where it is small.", "The remaining notes are on the crystal's structure and ground state.", "The crystal lies 42 meV per atom above another structure of this formula, one from Alexandria in space group Cmmm.", "The magnetic order is undecided, since the lowest states are too close to rank with confidence. DFT often gives a metal weak moments that the real one lacks, so this one's may not be real."]}, "run_times": {"this_property": ["Our DFT code, r²SCAN single point with electric field gradients (8 atoms, 3,388 k-points, spin-polarised): 2.4 min on 16 vCPUs (Intel Xeon).", "Our DFT code, r²SCAN single point with electric field gradients on a coarser k-mesh as a check, 3 runs (8 atoms, 1,584 k-points, spin-polarised): 30 to 68 s each on 16 vCPUs (Intel Xeon), summing to 2.2 min.", "Our DFT code, r²SCAN search for the lowest filling of the orbitals with electric field gradients on a coarser k-mesh as a check (8 atoms, 1,584 k-points, spin-polarised): 66 s on 16 vCPUs (Intel Xeon).", "Our DFT code, r²SCAN single point (8 atoms, 800 k-points, spin-polarised): 68 s on 16 vCPUs (Intel Xeon).", "Together these used 1.8 vCPU-hours."]}}